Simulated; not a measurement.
{"material": "amorphous Al₃₇Si₂₆La₂₂Y₁₅ oxide", "family": "silicate glasses and oxynitrides", "design": {"base": "Al", "second": "Si", "second_percent": 26, "third": "Y", "third_percent": 15, "fourth": "La", "fourth_percent": 22, "nitrogen": 0}, "nominal_atomic_percent": {"Al": 14.07, "La": 8.37, "O": 61.98, "Si": 9.89, "Y": 5.7}, "method": "One cell of this glass, which learned potentials quenched from the melt and DFT then relaxed. One cell's values scatter about the glass's. Springs kept the hot anions from pairing. So fast a quench leaves more disorder than a real glass has, and the composition may really crystallise or unmix. VASP then calculated the cells in r²SCAN+rVV10 at one k-point, without spin. A cell counts as relaxed if no force is over 0.15 eV/Å. A learned potential proposes how the ions follow a strain or a field, and directions in which it slides are pinned. That can leave one cell's modulus a fifth too high. The moduli are Voigt's averages, an upper bound. Neighbours are counted within 1.32 times the cation's usual distance to its three nearest anions, and their means are over the cations. The mean bond length averages each kind of bond's median. The formation energy is from the elements' crystals and molecules, whose runs had their own cutoff and k-meshes, with no correction. The electrons' responses are plain r²SCAN's. The spectrum is of independent electrons on a finer mesh, with the empty bands raised by HSE06's shift. Tauc's line is fitted where α is 30,000 to 200,000 per cm, and no gap is given where it ends well below the cells' lowest transitions. The index is at 633 nm, from ε∞ in a finite field, with that spectrum's dispersion.", "check_against_measurements": {"summary": "Against measurements on dense films and bulk glasses of oxides and oxynitrides, this method's mean error, and its root-mean-square error in a change, were: density 1% low and 5% (45 cases); Young's modulus 18% low and 21% (29 cases); index 1% high and 3% (34 cases); dielectric constant κ 3% low and 37% (76 cases); Tauc gap 13% low and 23% (31 cases, and 1 with no value). Over amorphous materials of all sorts, they were 1% high and 2% for 50 bond lengths, and 1% high and 13% for 53 coordination numbers. No formation energy or thermal conductivity was compared.", "properties": {"density": {"bar": "met", "least_change_taken_as_resolved": "12%"}, "Young's modulus": {"bar": "missed, with an error in a change of 21% (23% among films), against a bar of 11% and 64% for predicting no change", "least_change_taken_as_resolved": "26%"}, "refractive index": {"bar": "missed, with an error in a change of 4.1% among films, against a bar of 3.5% and 19% for predicting no change", "least_change_taken_as_resolved": "7%"}, "dielectric constant κ": {"bar": "missed, with an error in a change of 37% (45% among films), against a bar of 15% and 90% for predicting no change", "least_change_taken_as_resolved": "45%"}, "Tauc gap": {"bar": "missed, with an error in a change of 23%, against a bar of 9% and 39% for predicting no change", "least_change_taken_as_resolved": "26%"}, "mean bond length": {"bar": "missed, with an error in a change of 2.7% among films, against a bar of 2% and 22% for predicting no change", "least_change_taken_as_resolved": "4%"}, "mean coordination number": {"bar": "missed, with an error in a change of 13% (15% among films), against a bar of 10% and 69% for predicting no change", "least_change_taken_as_resolved": "17%"}}}, "atoms_in_the_cell": {"Al": 14, "La": 8, "O": 62, "Si": 10, "Y": 6}, "density_g_per_cm3": 4.013, "youngs_modulus_gpa": 96.916, "mean_coordination": 5.026, "mean_bond_length_angstrom": 2.067, "formation_energy_ev_per_atom": -3.397, "static_dielectric_constant": 11.51, "refractive_index": 1.752, "tauc_gap_ev": 6.321, "bulk_modulus_gpa": 83.094, "shear_modulus_gpa": 37.115, "electronic_dielectric_constant": 3.014, "hse06_gap_between_levels_at_gamma_ev": 5.412, "failures": [], "structure_from_the_learned_potential": {"cubic_cell_side_angstrom": 11.094, "positions_angstrom": {"Al": [[6.479, 1.834, 10.827], [10.841, 10.914, 5.428], [10.092, 0.48, 8.318], [5.2, 8.285, 8.121], [1.75, 5.93, 7.79], [7.14, 6.113, 8.323], [8.104, 10.063, 4.017], [0.779, 2.551, 4.128], [10.228, 8.67, 10.185], [7.936, 7.025, 10.951], [6.895, 8.933, 1.965], [5.27, 5.815, 3.737], [6.693, 1.233, 2.85], [8.709, 10.8, 10.858]], "La": [[10.41, 8.342, 2.509], [0.421, 2.233, 0.968], [1.833, 5.243, 2.93], [1.87, 2.91, 7.005], [5.069, 10.101, 10.663], [5.178, 0.531, 6.518], [10.061, 5.663, 5.976], [4.497, 5.557, 10.225]], "O": [[5.167, 8.653, 1.875], [2.079, 6.265, 9.461], [8.774, 6.318, 1.258], [2.753, 10.053, 3.866], [5.501, 9.987, 8.2], [0.659, 0.578, 8.684], [3.737, 0.171, 1.601], [4.118, 7.725, 6.786], [7.164, 8.558, 0.276], [3.767, 3.527, 0.328], [7.051, 0.181, 10.763], [2.64, 8.891, 1.594], [9.699, 8.157, 6.864], [9.514, 2.142, 8.509], [9.874, 10.224, 4.124], [6.072, 3.142, 5.838], [1.084, 11.064, 1.896], [2.267, 1.711, 10.247], [6.672, 6.108, 2.803], [5.273, 1.655, 3.873], [1.966, 2.684, 2.81], [8.274, 4.065, 2.756], [4.413, 7.96, 9.684], [9.367, 6.194, 3.784], [10.046, 3.724, 10.582], [9.251, 10.268, 9.233], [4.57, 4.149, 3.585], [8.248, 5.075, 7.49], [7.044, 10.137, 5.388], [0.389, 8.753, 8.841], [4.895, 1.593, 10.09], [7.066, 0.951, 7.454], [5.42, 5.885, 5.423], [0.694, 1.295, 5.311], [3.441, 6.642, 0.962], [0.443, 4.794, 7.902], [0.926, 4.118, 4.929], [9.284, 7.215, 9.829], [0.851, 4.676, 1.042], [8.075, 1.646, 3.784], [0.8, 9.621, 6.186], [3.04, 5.364, 6.716], [5.367, 5.706, 7.983], [0.296, 7.702, 0.201], [9.157, 3.503, 5.274], [1.067, 7.286, 3.808], [6.891, 7.794, 7.877], [7.499, 2.933, 9.954], [9.687, 9.611, 0.546], [3.567, 2.555, 5.544], [3.089, 0.914, 7.853], [2.723, 10.253, 9.864], [9.684, 0.008, 6.724], [9.427, 1.332, 11.012], [1.094, 7.25, 6.816], [6.858, 5.961, 10.082], [10.422, 2.596, 3.103], [3.506, 3.639, 8.853], [3.885, 7.001, 3.457], [7.051, 10.643, 2.572], [6.184, 2.101, 1.428], [8.125, 8.51, 3.11]], "Si": [[2.5, 10.45, 2.307], [4.491, 6.093, 6.679], [3.628, 2.623, 10.067], [3.828, 7.803, 2.007], [4.895, 3.02, 4.782], [2.192, 0.456, 9.101], [0.115, 8.528, 7.232], [9.079, 2.612, 10.013], [8.969, 2.979, 3.75], [8.261, 5.711, 2.695]], "Y": [[3.99, 2.256, 2.083], [7.879, 9.753, 7.328], [2.392, 8.334, 5.101], [11.039, 5.629, 10.386], [7.877, 2.904, 6.995], [2.196, 8.211, 10.419]]}}, "structure_relaxed_by_dft": {"cubic_cell_side_angstrom": 11.089, "positions_angstrom": {"Al": [[6.471, 1.838, 10.798], [10.839, 10.915, 5.428], [10.07, 0.469, 8.331], [5.183, 8.293, 8.135], [1.759, 5.926, 7.768], [7.128, 6.114, 8.324], [8.103, 10.078, 4.012], [0.786, 2.55, 4.118], [10.219, 8.662, 10.174], [7.938, 7.01, 10.941], [6.905, 8.913, 1.97], [5.278, 5.826, 3.749], [6.688, 1.222, 2.832], [8.689, 10.78, 10.858]], "La": [[10.414, 8.352, 2.505], [0.42, 2.214, 0.959], [1.844, 5.236, 2.918], [1.859, 2.911, 6.987], [5.056, 10.101, 10.686], [5.166, 0.541, 6.539], [10.036, 5.658, 5.982], [4.481, 5.566, 10.224]], "O": [[5.179, 8.635, 1.869], [2.094, 6.269, 9.438], [8.776, 6.3, 1.251], [2.74, 10.04, 3.868], [5.471, 9.996, 8.196], [0.621, 0.573, 8.772], [3.761, 0.176, 1.622], [4.113, 7.727, 6.796], [7.189, 8.554, 0.278], [3.807, 3.538, 0.324], [7.038, 0.184, 10.733], [2.665, 8.894, 1.583], [9.684, 8.15, 6.846], [9.503, 2.135, 8.499], [9.877, 10.241, 4.112], [6.054, 3.145, 5.861], [1.1, 11.062, 1.875], [2.274, 1.723, 10.27], [6.675, 6.105, 2.8], [5.289, 1.668, 3.862], [1.971, 2.675, 2.798], [8.265, 4.047, 2.752], [4.406, 7.973, 9.7], [9.363, 6.176, 3.784], [10.048, 3.723, 10.56], [9.229, 10.243, 9.23], [4.572, 4.164, 3.601], [8.239, 5.081, 7.487], [7.03, 10.142, 5.378], [0.382, 8.755, 8.831], [4.89, 1.599, 10.055], [7.064, 0.951, 7.47], [5.462, 5.915, 5.428], [0.689, 1.306, 5.316], [3.434, 6.619, 0.988], [0.46, 4.777, 7.882], [0.927, 4.121, 4.916], [9.284, 7.199, 9.819], [0.878, 4.65, 1.024], [8.079, 1.616, 3.762], [0.796, 9.618, 6.178], [3.045, 5.376, 6.674], [5.362, 5.699, 7.983], [0.291, 7.69, 0.207], [9.14, 3.484, 5.273], [1.08, 7.298, 3.77], [6.871, 7.8, 7.897], [7.493, 2.943, 9.934], [9.705, 9.614, 0.54], [3.554, 2.537, 5.516], [3.044, 0.899, 7.858], [2.711, 10.254, 9.9], [9.686, 0.006, 6.729], [9.41, 1.324, 11.001], [1.082, 7.242, 6.807], [6.843, 5.957, 10.081], [10.423, 2.585, 3.098], [3.479, 3.649, 8.837], [3.891, 7.011, 3.477], [7.037, 10.628, 2.554], [6.184, 2.093, 1.409], [8.129, 8.512, 3.126]], "Si": [[2.512, 10.444, 2.305], [4.504, 6.097, 6.67], [3.63, 2.637, 10.055], [3.836, 7.794, 2.017], [4.895, 3.017, 4.785], [2.169, 0.456, 9.131], [0.108, 8.524, 7.222], [9.074, 2.612, 10.004], [8.966, 2.959, 3.745], [8.264, 5.694, 2.687]], "Y": [[3.997, 2.268, 2.081], [7.858, 9.749, 7.321], [2.393, 8.316, 5.096], [11.051, 5.616, 10.379], [7.866, 2.905, 7.01], [2.182, 8.208, 10.419]]}}, "run_times": ["melt and quench on the learned potential PET-MAD-S 1.6 (with VASP's single points, to correct its pressure), 6 runs (97 to 100 atoms): 6,063 to 8,532 s each on 4 vCPUs (AMD EPYC, Intel Xeon).", "r²SCAN+rVV10 relaxation in VASP, 6 runs (97 to 100 atoms): 261 to 774 s each on 16 vCPUs (AMD EPYC, Intel Xeon).", "r²SCAN response to a field in VASP, 4 runs (100 atoms): 1,030 to 3,388 s each on 16 vCPUs (AMD EPYC, Intel Xeon).", "r²SCAN+rVV10 force constants in VASP, 4 runs (100 atoms): 645 to 1,309 s each on 16 vCPUs (AMD EPYC).", "r²SCAN+rVV10 elastic constants in VASP, 6 runs (97 to 100 atoms): 895 to 1,634 s each on 16 vCPUs (AMD EPYC, Intel Xeon).", "HSE06 levels in VASP, 4 runs (100 atoms): 247 to 333 s each on 16 vCPUs (AMD EPYC).", "r²SCAN optical spectrum in VASP, 4 runs (100 atoms): 496 to 1,377 s each on 16 vCPUs (AMD EPYC, Intel Xeon)."]}